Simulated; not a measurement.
{"conductor": "MoSi2 (C11b)", "boundary": "(112)[1-10] symmetric tilt boundary", "disorientation_deg": 60, "guest": "Mg in place of Si", "series": ["The resistance that guests add to the (112)[1-10] symmetric tilt boundary of MoSi2 (C11b)", "The resistance that Mg adds to conductors' grain boundaries"], "method": "Landauer transmission at zero bias between two semi-infinite perfect crystals, from plane-wave PAW DFT in our DFT code, in r²SCAN, PBEsol and LAK (the meta-GGA of Lebeda, Aschebrock and Kümmel), all on one structure. The junction's potential comes from a slab of 428 atoms, with about 25 Å or more of each crystal, k-points that span 38 Å or more, a Gaussian smearing of 0.1 eV and no search for lower electronic states. Each crystal's potential comes from a bulk run of its own. The plane waves fade out smoothly around 450 eV in r²SCAN, 300 eV in PBEsol and 570 eV in LAK. The conductance per area, G, is averaged over the electrons' energies at 300 K, with the atoms at rest, and is summed over 725 inequivalent k-points in r²SCAN, which the program refined. With G₁ and G₂ the perfect crystals' ballistic conductances, the specific resistance is 1/G − (1/G₁ + 1/G₂)/2, a formula that takes the arriving electrons' directions to be randomised. 1 fΩ m² is 10⁻¹⁵ Ω m². Those sizes and methods are of the cell with 1.22 guests per nm². The clean boundary has the same cutoffs, in its own repeat.", "structure_found_by": "The clean boundary is flat, ordered and at 0 K. 1,605 trials on interatomic potentials, ranked by the learned potential PET-MAD, proposed its forms, at the crystal's own composition. r²SCAN relaxed the best in a periodic bicrystal, whose boundaries are about 14 Å apart, and this is the lowest that ended soundly, or the simplest that ties with it. It was then set between two perfect crystals at r²SCAN's lattice, which were held at the offset of that bicrystal's grains, and r²SCAN relaxed the 21 Å between them again, in a slab with about 7 Å or more of each. At 1.22 guests per nm², a learned potential proposed the guest's sites, r²SCAN relaxed 4 of them, and the lowest sound one was taken. Every cell was relaxed as a bicrystal with guests at one of its two boundaries, whose grains could part and slide, and then between perfect crystals as the clean one was. The guests are an ordered array, and not a random one. The dilute guest had no moment over 0.1 μB, so no cell has spin.", "tests": "On 15 ordered grain boundaries in 11 conductors, 25 Å of each crystal in the slab changed the resistance by at most 0.5%. Relaxing a region about 10 Å thicker around each of those boundaries changed its resistance by at most 2%. As a second code, SIESTA with TBtrans repeated 200 of our smaller ordered boundaries in PBEsol, on the same structures and by the same formula. Of those, 95 had a guest, and 183 were drawn at random. It gave no result on 2 more. Our DFT code's whole resistance differed from SIESTA's by a median 1.3%, and by at most 20%. In seven null tests, in which the guest was the host's own atom in a shaken supercell, the resistance came within 1.5% of the clean boundary's, and our margin for a real change is twice that. Without the refined run, what the guests add in the main method moved by a median 0.2% of the clean boundary's resistance, and by at most 3%, in 51 cells of 19 cases. A null test at copper's coherent twin was then 3.6% off, so without that run the margin is 7% at a boundary that reflects under a tenth. None of those 51 cells was of this crystal.", "lab_check": "We found no usable measurement of what a known amount of an impurity adds to a boundary's resistance. On elemental metals' clean boundaries this method missed its lab check, as in earlier studies, since real polycrystals resisted up to several times as much.", "the_dilute_site": {"about": "In r²SCAN, PBEsol and RPBE, on r²SCAN's structures, scaled to each method's lattice, at a fixed length and at 0 K. A negative energy favours the boundary over the guest's lowest such site in the bulk. This crystal's defects settle slowly with the cell, but for Si sites at this twin the errors of the bulk's cell and of the boundary's mostly cancel. In 20 tests, twice the area moved such an energy by about 0.04 eV on average (3 to 6% of the mean size), and by 0.2 eV at most. The lab check above isn't of these energies.", "sort": "in place of Si", "distance_from_the_boundary's_plane_A": 0.0}, "by_coverage": [{"guests_per_nm2": 1.22, "guests'_spacing_along_their_rows_and_between_those_A": [9.1, 9.1], "doubts": ["Some of these results are doubtful; see the notes after them."], "results": {"r²SCAN": {"specific_resistance_fOhm_m2": 17.4, "conductance_per_fOhm_m2": 0.0399, "perfect_crystal's_ballistic_conductance_per_fOhm_m2": 0.13, "percent_of_channels_reflected": 69.3, "program's_estimate_of_the_k_sum's_error_in_the_conductance_percent": 0.9}, "PBEsol": {"specific_resistance_fOhm_m2": 14.2, "conductance_per_fOhm_m2": 0.04741, "perfect_crystal's_ballistic_conductance_per_fOhm_m2": 0.144, "percent_of_channels_reflected": 67.1, "program's_estimate_of_the_k_sum's_error_in_the_conductance_percent": 1.0}, "LAK": {"specific_resistance_fOhm_m2": 21.7, "conductance_per_fOhm_m2": 0.03305, "perfect_crystal's_ballistic_conductance_per_fOhm_m2": 0.116, "percent_of_channels_reflected": 71.6, "program's_estimate_of_the_k_sum's_error_in_the_conductance_percent": 0.9}}, "clean_boundary's_specific_resistance_fOhm_m2": {"r²SCAN": 14.8, "PBEsol": 13.7, "LAK": 16.4}, "added_resistance_fOhm_m2": {"r²SCAN": 2.5, "PBEsol": 0.4, "LAK": 5.3}, "added_as_percent_of_the_clean": {"r²SCAN": 17, "PBEsol": 3, "LAK": 32}, "agreement": "All 3 methods with a value have it raise the resistance, by 3% to 32%.", "in_r²SCAN": {"guest's_neighbours_within_1.25_times_its_shortest_bonds_A": {"Si": [2.51, 2.66, 2.66, 2.66, 2.66], "Mo": [2.72, 2.72, 3.11, 3.11]}, "widening_over_the_clean_boundary_A": 0.02, "grains'_slide_from_the_start_A": 0.0, "largest_change_in_a_distance_under_3.5_A_from_the_start_A": 0.01, "guest's_Bader_charge_e": 1.59}, "notes_on_the_results": {"doubts": ["The methods differ by more than twofold on what the guest adds, so its size is unsettled.", "In r²SCAN and PBEsol and LAK this cell or the clean one lacks the second, refined self-consistent run, so their difference is less sure.", "That matters more in this crystal. ", "In the transmission's longer slab r²SCAN leaves a force of 0.11 eV/Å on a relaxed atom.", "In r²SCAN, PBEsol and LAK: a crystal has few channels. "]}}], "the_boundary": {"about": "In r²SCAN, for the clean boundary in the periodic bicrystal. A bond joins unlike atoms within 3.28 Å. An atom is disturbed if its neighbours lie, as a root mean square, over a tenth of the shortest bond from their places in either grain.", "lattice_constants_A": [3.202, 3.202, 7.818], "energy_J_m2": 1.623, "excess_volume_A3_per_A2": 0.39, "repeat's_area_A2": 20.5, "the_boundary's_plane_is": "a mirror", "disturbed_atoms_per_nm2": 34.2, "net_bonds_missing_per_nm2": 9.8, "shortest_distances_A": {"bicrystal": {"Mo–Mo": 3.16, "Mo–Si": 2.44, "Si–Si": 2.26}, "bulk": {"Mo–Mo": 3.2, "Mo–Si": 2.6, "Si–Si": 2.58}}}, "structure_at_1.22_guests_per_nm2": {"guest's_place_among_the_atoms_between_counted_from_0": 62, "repeat_in_the_plane_A": [[9.056, 0.0, 0.0], [4.528, 9.0347, 0.0]], "lower_crystal": {"fills_the_heights_below_A": 3.787, "vectors_A": [[0.0, 4.5174, 0.0], [-4.528, 0.0, 0.0], [2.264, 1.1347, 1.9591]], "atoms_A": [["Mo", 1.131, 7.327, 4.11], ["Si", 1.131, 5.059, 5.424], ["Si", 1.131, 2.83, 6.715]]}, "atoms_between_A": [["Mo", 10.187, 7.323, 4.106], ["Mo", 5.659, 7.324, 4.106], ["Mo", 5.659, 2.807, 4.105], ["Mo", 10.187, 2.806, 4.107], ["Si", 7.924, 1.688, 4.755], ["Si", 3.394, 1.688, 4.755], ["Si", 7.923, 6.206, 4.755], ["Si", 3.395, 6.206, 4.755], ["Si", 10.187, 5.051, 5.417], ["Si", 5.659, 5.052, 5.42], ["Si", 5.659, 0.535, 5.419], ["Si", 1.131, 0.537, 5.434], ["Mo", 12.452, 8.453, 6.066], ["Mo", 7.922, 8.453, 6.066], ["Mo", 7.923, 3.935, 6.066], ["Mo", 3.395, 3.935, 6.066], ["Si", 10.187, 2.816, 6.719], ["Si", 5.659, 2.815, 6.715], ["Si", 10.187, 7.335, 6.715], ["Si", 5.659, 7.337, 6.709], ["Si", 3.395, 1.663, 7.396], ["Si", 7.922, 1.663, 7.396], ["Si", 7.924, 6.188, 7.396], ["Si", 3.394, 6.188, 7.396], ["Mo", 10.187, 5.064, 7.999], ["Mo", 5.659, 0.543, 8.001], ["Mo", 5.659, 5.063, 8.004], ["Mo", 1.131, 0.548, 8.028], ["Si", 3.394, 3.947, 8.685], ["Si", 7.923, 3.947, 8.685], ["Si", 7.918, 8.472, 8.701], ["Si", 12.455, 8.472, 8.701], ["Si", 5.659, 7.325, 9.31], ["Si", 10.186, 2.782, 9.345], ["Si", 10.186, 7.311, 9.353], ["Si", 5.658, 2.797, 9.358], ["Mo", 7.92, 6.198, 9.992], ["Mo", 3.397, 6.198, 9.992], ["Mo", 3.399, 1.673, 9.997], ["Mo", 7.918, 1.673, 9.997], ["Si", 10.187, 5.051, 10.538], ["Si", 5.659, 0.527, 10.54], ["Si", 5.659, 5.067, 10.559], ["Si", 1.13, 0.576, 10.747], ["Si", 3.398, 3.936, 11.35], ["Si", 7.919, 3.936, 11.35], ["Si", 12.466, 8.462, 11.369], ["Si", 7.906, 8.462, 11.37], ["Mo", 10.187, 2.871, 11.848], ["Mo", 5.658, 7.248, 11.863], ["Mo", 5.659, 2.791, 11.883], ["Mo", 10.186, 7.31, 11.889], ["Si", 3.363, 1.718, 12.705], ["Si", 7.954, 1.718, 12.705], ["Si", 7.966, 6.24, 12.737], ["Si", 3.351, 6.24, 12.737], ["Si", 5.659, 0.484, 12.959], ["Si", 5.658, 4.969, 12.97], ["Si", 10.186, 4.998, 12.972], ["Mo", 3.37, 3.968, 14.108], ["Mo", 7.948, 3.968, 14.108], ["Mo", 12.314, 8.418, 14.108], ["Mg", 1.131, 1.359, 14.108], ["Si", 5.659, 7.88, 14.109], ["Mo", 8.06, 8.418, 14.108], ["Si", 10.187, 4.998, 15.245], ["Si", 5.659, 4.968, 15.247], ["Si", 5.659, 0.483, 15.257], ["Si", 3.352, 6.239, 15.479], ["Si", 7.967, 6.239, 15.479], ["Si", 3.364, 1.717, 15.511], ["Si", 7.955, 1.717, 15.511], ["Mo", 10.188, 7.309, 16.328], ["Mo", 5.66, 2.79, 16.333], ["Mo", 5.66, 7.247, 16.354], ["Mo", 10.187, 2.87, 16.369], ["Si", 7.908, 8.462, 16.847], ["Si", 12.468, 8.462, 16.847], ["Si", 3.399, 3.936, 16.867], ["Si", 7.92, 3.936, 16.867], ["Si", 1.132, 0.575, 17.469], ["Si", 5.66, 5.066, 17.658], ["Si", 5.66, 0.526, 17.677], ["Si", 10.188, 5.05, 17.679], ["Mo", 3.401, 1.672, 18.22], ["Mo", 7.919, 1.672, 18.22], ["Mo", 7.921, 6.197, 18.225], ["Mo", 3.399, 6.197, 18.225], ["Si", 5.66, 2.796, 18.858], ["Si", 10.188, 7.31, 18.864], ["Si", 10.188, 2.781, 18.872], ["Si", 5.66, 7.325, 18.906], ["Si", 7.919, 8.471, 19.516], ["Si", 12.457, 8.471, 19.516], ["Si", 3.396, 3.947, 19.532], ["Si", 7.924, 3.947, 19.532], ["Mo", 1.132, 0.547, 20.188], ["Mo", 5.66, 5.062, 20.213], ["Mo", 5.66, 0.542, 20.216], ["Mo", 10.188, 5.063, 20.217], ["Si", 3.397, 1.663, 20.821], ["Si", 7.925, 6.187, 20.82], ["Si", 3.395, 6.187, 20.82], ["Si", 7.924, 1.663, 20.821], ["Si", 5.66, 7.336, 21.507], ["Si", 10.188, 7.335, 21.501], ["Si", 5.66, 2.815, 21.502], ["Si", 10.188, 2.816, 21.498], ["Mo", 3.396, 3.934, 22.15], ["Mo", 7.924, 3.934, 22.15], ["Mo", 7.923, 8.453, 22.151], ["Mo", 12.453, 8.453, 22.151], ["Si", 1.132, 0.537, 22.783], ["Si", 5.66, 0.534, 22.797], ["Si", 5.66, 5.052, 22.797], ["Si", 10.188, 5.051, 22.799], ["Si", 3.396, 6.205, 23.462], ["Si", 7.924, 6.205, 23.462], ["Si", 3.395, 1.687, 23.461], ["Si", 7.925, 1.687, 23.461], ["Mo", 10.188, 2.805, 24.11], ["Mo", 5.66, 2.806, 24.111], ["Mo", 5.66, 7.323, 24.11], ["Mo", 10.188, 7.323, 24.11]], "upper_crystal": {"fills_the_heights_above_A": 24.429, "vectors_A": [[0.0, -4.5174, 0.0], [4.528, 0.0, 0.0], [-2.264, -1.1347, 1.9591]], "atoms_A": [["Mo", 3.396, -2.822, 18.229], ["Si", 3.396, -0.553, 19.543], ["Si", 3.396, 1.675, 20.833]]}}, "run_times": ["r²SCAN relaxation between two leads, in our DFT code (53 atoms): 12 s on one H200.", "r²SCAN relaxation of a bicrystal and its third vector, in our DFT code (168 atoms): 247 s on 32 vCPUs (Intel Xeon).", "r²SCAN relaxation of a bicrystal and its third vector, in our DFT code (168 atoms): 9 s on one H200.", "r²SCAN relaxation between two leads, in our DFT code (212 atoms): 258 s on 32 vCPUs (AMD EPYC).", "r²SCAN transmission in our DFT code (428 atoms): 1,115 s on one H100.", "PBEsol transmission in our DFT code (428 atoms): 715 s on one H100.", "LAK transmission in our DFT code (428 atoms): 1,668 s on one H100.", "r²SCAN transmission in our DFT code (107 atoms): 742 s on 32 vCPUs (Intel Xeon).", "PBEsol transmission in our DFT code (107 atoms): 229 s on 32 vCPUs (AMD EPYC).", "LAK transmission in our DFT code (107 atoms): 1,507 s on 32 vCPUs (Intel Xeon)."]}